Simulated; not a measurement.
{"series": "dissociative adsorption, as the face changes (reaction: AsH₂C(CH₃)₃(g) → AsHC(CH₃)₃* + H*; crystal: GaAs; cover of the other sites: none)", "what_changes": "the face", "about": "These values are gathered from the members' own records, and the series may have further members that aren't given here. A pair of members is compared in the methods that have both. The methods disagree on it if two put it in opposite orders, each by more than any stated margin, and it's otherwise too close to tell if one is within that margin. Signs are counted likewise. A percentage is null where the mean size is within the margin. Agreement between methods doesn't show that they're right.", "quantities": [{"quantity": "the barrier from the lowest earlier minimum on the surface to the saddle, in eV", "methods_and_checks": ["Plane-wave PAW DFT on slabs in the DFT code, with no zero-point terms. A learned potential proposed the structures, r²SCAN+rVV10 converged them, and any other method is a single point on those. This sort of step missed our check against measurements. Against 3 measured activation energies of hydrides' and HCl's sticking on Si(001) and Ge(001), with zero-point terms added and the lowest of our mechanisms for each, r²SCAN+rVV10 was off by 0.33 eV on average (98% of their mean size), and too low in each. On the same structures the error was 0.26 eV (77%) in HSE06-D3(BJ), 0.21 eV (62%) in rev-vdW-DF2, 0.19 eV (57%) in RPBE. An apparent activation energy of sticking is only a rough measure of the saddle's energy from the gas. RPBE has no dispersion term, so can put a state that dispersion binds, as it does a large adsorbed molecule, far too high. The methods' agreement is therefore also counted without it."], "members": [{"member": "(001)-c(4×4)α, at the two atoms of one dimer (bare Ga and bare As)", "r²SCAN+rVV10": 1.27, "HSE06-D3(BJ)": 1.35, "rev-vdW-DF2": 1.2, "RPBE": 1.1}, {"member": "(001)-c(4×4)β, at the two atoms of one dimer (bare As and bare As)", "note": "Its own record lists a doubt. ", "r²SCAN+rVV10": 1.68, "HSE06-D3(BJ)": 1.77, "rev-vdW-DF2": 1.58, "RPBE": 1.74}, {"member": "(001)-β2(2×4), at the two atoms of one dimer (bare As and bare As)", "note": "Its own record lists a doubt. ", "r²SCAN+rVV10": 1.47, "HSE06-D3(BJ)": 1.55, "rev-vdW-DF2": 1.27, "RPBE": 1.17, "ωB97M-V": 1.8}, {"member": "(110), at two bonded surface atoms (bare Ga and bare As)", "note": "Its reaction energy is for the product in which AsHC(CH₃)₃ goes to the As atom and H to the Ga atom, and its other values are for a path on which AsHC(CH₃)₃ goes to the Ga atom and H to the As atom.", "r²SCAN+rVV10": 1.21, "HSE06-D3(BJ)": 1.28, "rev-vdW-DF2": 1.16, "RPBE": 1.17, "ωB97M-V": 1.56}, {"member": "(111)A-2×2, at two bonded surface atoms (bare Ga and bare As)", "r²SCAN+rVV10": 1.14, "HSE06-D3(BJ)": 1.2, "rev-vdW-DF2": 1.12, "RPBE": 1.2, "ωB97M-V": 1.45}, {"member": "(111)B-2×2, at two atoms of one trimer (bare As and bare As)", "r²SCAN+rVV10": 1.95, "HSE06-D3(BJ)": 1.96, "rev-vdW-DF2": 1.77, "RPBE": 2.02}], "agreement": {"margin": 0.03, "all methods but RPBE": {"on_each_member's_sign": {"agree": 6, "disagree": 0}, "on_each_pair's_order": {"agree": 15, "disagree": 0}}, "all methods": {"on_each_member's_sign": {"agree": 6, "disagree": 0}, "on_each_pair's_order": {"agree": 10, "disagree": 2, "too_close_to_tell": 3}}, "HSE06-D3(BJ) against r²SCAN+rVV10": {"on_each_member's_sign": {"agree": 6, "disagree": 0}, "on_each_pair's_order": {"agree": 15, "disagree": 0}, "mean_difference": 0.065, "mean_absolute_difference_as_percent_of_the_mean_size": 4.5, "mean_absolute_difference_in_changes_between_members_as_percent_of_their_mean_size": 8.3}, "rev-vdW-DF2 against r²SCAN+rVV10": {"on_each_member's_sign": {"agree": 6, "disagree": 0}, "on_each_pair's_order": {"agree": 15, "disagree": 0}, "mean_difference": -0.103, "mean_absolute_difference_as_percent_of_the_mean_size": 7.1, "mean_absolute_difference_in_changes_between_members_as_percent_of_their_mean_size": 23.3}, "ωB97M-V against r²SCAN+rVV10": {"on_each_member's_sign": {"agree": 3, "disagree": 0}, "on_each_pair's_order": {"agree": 3, "disagree": 0}, "mean_difference": 0.33, "mean_absolute_difference_as_percent_of_the_mean_size": 25.9, "mean_absolute_difference_in_changes_between_members_as_percent_of_their_mean_size": 12.1}, "RPBE against r²SCAN+rVV10": {"on_each_member's_sign": {"agree": 6, "disagree": 0}, "on_each_pair's_order": {"agree": 10, "disagree": 2, "too_close_to_tell": 3}, "mean_difference": -0.0533, "mean_absolute_difference_as_percent_of_the_mean_size": 8.0, "mean_absolute_difference_in_changes_between_members_as_percent_of_their_mean_size": 46.6}}}, {"quantity": "the largest rise on the whole way from the reactants to the products, any desorption included, in eV", "methods_and_checks": ["Plane-wave PAW DFT on slabs in the DFT code, with no zero-point terms. A learned potential proposed the structures, r²SCAN+rVV10 converged them, and any other method is a single point on those. This sort of step missed our check against measurements. Against 3 measured activation energies of hydrides' and HCl's sticking on Si(001) and Ge(001), with zero-point terms added and the lowest of our mechanisms for each, r²SCAN+rVV10 was off by 0.33 eV on average (98% of their mean size), and too low in each. On the same structures the error was 0.26 eV (77%) in HSE06-D3(BJ), 0.21 eV (62%) in rev-vdW-DF2, 0.19 eV (57%) in RPBE. An apparent activation energy of sticking is only a rough measure of the saddle's energy from the gas. RPBE has no dispersion term, so can put a state that dispersion binds, as it does a large adsorbed molecule, far too high. The methods' agreement is therefore also counted without it."], "members": [{"member": "(001)-c(4×4)α, at the two atoms of one dimer (bare Ga and bare As)", "r²SCAN+rVV10": 1.27, "HSE06-D3(BJ)": 1.35, "rev-vdW-DF2": 1.2, "RPBE": 1.1}, {"member": "(001)-c(4×4)β, at the two atoms of one dimer (bare As and bare As)", "note": "Its own record lists a doubt. ", "r²SCAN+rVV10": 1.68, "HSE06-D3(BJ)": 1.77, "rev-vdW-DF2": 1.58, "RPBE": 1.99}, {"member": "(001)-β2(2×4), at the two atoms of one dimer (bare As and bare As)", "note": "Its own record lists a doubt. ", "r²SCAN+rVV10": 1.47, "HSE06-D3(BJ)": 1.55, "rev-vdW-DF2": 1.27, "RPBE": 1.17, "ωB97M-V": 1.8}, {"member": "(110), at two bonded surface atoms (bare Ga and bare As)", "note": "Its reaction energy is for the product in which AsHC(CH₃)₃ goes to the As atom and H to the Ga atom, and its other values are for a path on which AsHC(CH₃)₃ goes to the Ga atom and H to the As atom.", "r²SCAN+rVV10": 1.21, "HSE06-D3(BJ)": 1.28, "rev-vdW-DF2": 1.16, "RPBE": 1.17, "ωB97M-V": 1.56}, {"member": "(111)A-2×2, at two bonded surface atoms (bare Ga and bare As)", "r²SCAN+rVV10": 1.14, "HSE06-D3(BJ)": 1.2, "rev-vdW-DF2": 1.12, "RPBE": 1.24, "ωB97M-V": 1.45}, {"member": "(111)B-2×2, at two atoms of one trimer (bare As and bare As)", "r²SCAN+rVV10": 1.95, "HSE06-D3(BJ)": 1.96, "rev-vdW-DF2": 1.77, "RPBE": 2.3}], "agreement": {"margin": 0.03, "all methods but RPBE": {"on_each_member's_sign": {"agree": 6, "disagree": 0}, "on_each_pair's_order": {"agree": 15, "disagree": 0}}, "all methods": {"on_each_member's_sign": {"agree": 6, "disagree": 0}, "on_each_pair's_order": {"agree": 10, "disagree": 4, "too_close_to_tell": 1}}, "HSE06-D3(BJ) against r²SCAN+rVV10": {"on_each_member's_sign": {"agree": 6, "disagree": 0}, "on_each_pair's_order": {"agree": 15, "disagree": 0}, "mean_difference": 0.065, "mean_absolute_difference_as_percent_of_the_mean_size": 4.5, "mean_absolute_difference_in_changes_between_members_as_percent_of_their_mean_size": 8.3}, "rev-vdW-DF2 against r²SCAN+rVV10": {"on_each_member's_sign": {"agree": 6, "disagree": 0}, "on_each_pair's_order": {"agree": 15, "disagree": 0}, "mean_difference": -0.103, "mean_absolute_difference_as_percent_of_the_mean_size": 7.1, "mean_absolute_difference_in_changes_between_members_as_percent_of_their_mean_size": 23.3}, "ωB97M-V against r²SCAN+rVV10": {"on_each_member's_sign": {"agree": 3, "disagree": 0}, "on_each_pair's_order": {"agree": 3, "disagree": 0}, "mean_difference": 0.33, "mean_absolute_difference_as_percent_of_the_mean_size": 25.9, "mean_absolute_difference_in_changes_between_members_as_percent_of_their_mean_size": 12.1}, "RPBE against r²SCAN+rVV10": {"on_each_member's_sign": {"agree": 6, "disagree": 0}, "on_each_pair's_order": {"agree": 10, "disagree": 4, "too_close_to_tell": 1}, "mean_difference": 0.0417, "mean_absolute_difference_as_percent_of_the_mean_size": 14.6, "mean_absolute_difference_in_changes_between_members_as_percent_of_their_mean_size": 85.3}}}, {"quantity": "the saddle's energy from the gas, in eV", "methods_and_checks": ["Plane-wave PAW DFT on slabs in the DFT code, with no zero-point terms. A learned potential proposed the structures, r²SCAN+rVV10 converged them, and any other method is a single point on those. This sort of step missed our check against measurements. Against 3 measured activation energies of hydrides' and HCl's sticking on Si(001) and Ge(001), with zero-point terms added and the lowest of our mechanisms for each, r²SCAN+rVV10 was off by 0.33 eV on average (98% of their mean size), and too low in each. On the same structures the error was 0.26 eV (77%) in HSE06-D3(BJ), 0.21 eV (62%) in rev-vdW-DF2, 0.19 eV (57%) in RPBE. An apparent activation energy of sticking is only a rough measure of the saddle's energy from the gas. RPBE has no dispersion term, so can put a state that dispersion binds, as it does a large adsorbed molecule, far too high. The methods' agreement is therefore also counted without it."], "members": [{"member": "(001)-c(4×4)α, at the two atoms of one dimer (bare Ga and bare As)", "r²SCAN+rVV10": 0.13, "HSE06-D3(BJ)": -0.02, "rev-vdW-DF2": 0.29, "RPBE": 0.94}, {"member": "(001)-c(4×4)β, at the two atoms of one dimer (bare As and bare As)", "note": "Its own record lists a doubt. ", "r²SCAN+rVV10": 1.19, "HSE06-D3(BJ)": 1.05, "rev-vdW-DF2": 1.12, "RPBE": 1.99}, {"member": "(001)-β2(2×4), at the two atoms of one dimer (bare As and bare As)", "note": "Its own record lists a doubt. ", "r²SCAN+rVV10": 0.32, "HSE06-D3(BJ)": 0.12, "rev-vdW-DF2": 0.34, "RPBE": 1.1, "ωB97M-V": 0.58}, {"member": "(110), at two bonded surface atoms (bare Ga and bare As)", "note": "Its reaction energy is for the product in which AsHC(CH₃)₃ goes to the As atom and H to the Ga atom, and its other values are for a path on which AsHC(CH₃)₃ goes to the Ga atom and H to the As atom.", "r²SCAN+rVV10": 0.19, "HSE06-D3(BJ)": 0.02, "rev-vdW-DF2": 0.35, "RPBE": 1.1, "ωB97M-V": 0.51}, {"member": "(111)A-2×2, at two bonded surface atoms (bare Ga and bare As)", "r²SCAN+rVV10": 0.38, "HSE06-D3(BJ)": 0.24, "rev-vdW-DF2": 0.53, "RPBE": 1.24, "ωB97M-V": 0.69}, {"member": "(111)B-2×2, at two atoms of one trimer (bare As and bare As)", "r²SCAN+rVV10": 1.53, "HSE06-D3(BJ)": 1.33, "rev-vdW-DF2": 1.39, "RPBE": 2.3}], "agreement": {"margin": 0.03, "all methods but RPBE": {"on_each_member's_sign": {"agree": 4, "disagree": 0, "too_close_to_tell": 2}, "on_each_pair's_order": {"agree": 14, "disagree": 0, "too_close_to_tell": 1}}, "all methods": {"on_each_member's_sign": {"agree": 4, "disagree": 0, "too_close_to_tell": 2}, "on_each_pair's_order": {"agree": 14, "disagree": 0, "too_close_to_tell": 1}}, "HSE06-D3(BJ) against r²SCAN+rVV10": {"on_each_member's_sign": {"agree": 4, "disagree": 0, "too_close_to_tell": 2}, "on_each_pair's_order": {"agree": 15, "disagree": 0}, "mean_difference": -0.167, "mean_absolute_difference_as_percent_of_the_mean_size": 26.7, "mean_absolute_difference_in_changes_between_members_as_percent_of_their_mean_size": 5.0}, "rev-vdW-DF2 against r²SCAN+rVV10": {"on_each_member's_sign": {"agree": 6, "disagree": 0}, "on_each_pair's_order": {"agree": 14, "disagree": 0, "too_close_to_tell": 1}, "mean_difference": 0.0467, "mean_absolute_difference_as_percent_of_the_mean_size": 18.7, "mean_absolute_difference_in_changes_between_members_as_percent_of_their_mean_size": 23.1}, "ωB97M-V against r²SCAN+rVV10": {"on_each_member's_sign": {"agree": 3, "disagree": 0}, "on_each_pair's_order": {"agree": 3, "disagree": 0}, "mean_difference": 0.297, "mean_absolute_difference_as_percent_of_the_mean_size": 100.0, "mean_absolute_difference_in_changes_between_members_as_percent_of_their_mean_size": 31.6}, "RPBE against r²SCAN+rVV10": {"on_each_member's_sign": {"agree": 6, "disagree": 0}, "on_each_pair's_order": {"agree": 14, "disagree": 0, "too_close_to_tell": 1}, "mean_difference": 0.822, "mean_absolute_difference_as_percent_of_the_mean_size": 131.8, "mean_absolute_difference_in_changes_between_members_as_percent_of_their_mean_size": 9.4}}}, {"quantity": "the adsorption energy, in eV", "methods_and_checks": ["Plane-wave PAW DFT on slabs in the DFT code, with no zero-point terms. A learned potential proposed the structures, r²SCAN+rVV10 converged them, and any other method is a single point on those. This sort of step missed our check against measurements. Against 3 measured activation energies of hydrides' and HCl's sticking on Si(001) and Ge(001), with zero-point terms added and the lowest of our mechanisms for each, r²SCAN+rVV10 was off by 0.33 eV on average (98% of their mean size), and too low in each. On the same structures the error was 0.26 eV (77%) in HSE06-D3(BJ), 0.21 eV (62%) in rev-vdW-DF2, 0.19 eV (57%) in RPBE. An apparent activation energy of sticking is only a rough measure of the saddle's energy from the gas. RPBE has no dispersion term, so can put a state that dispersion binds, as it does a large adsorbed molecule, far too high. The methods' agreement is therefore also counted without it."], "members": [{"member": "(001)-c(4×4)α, at the two atoms of one dimer (bare Ga and bare As)", "r²SCAN+rVV10": -1.14, "HSE06-D3(BJ)": -1.37, "rev-vdW-DF2": -0.91, "RPBE": -0.16}, {"member": "(001)-c(4×4)β, at the two atoms of one dimer (bare As and bare As)", "note": "Its own record lists a doubt. ", "r²SCAN+rVV10": -0.49, "HSE06-D3(BJ)": -0.72, "rev-vdW-DF2": -0.46, "RPBE": 0.25}, {"member": "(001)-β2(2×4), at the two atoms of one dimer (bare As and bare As)", "note": "Its own record lists a doubt. ", "r²SCAN+rVV10": -1.15, "HSE06-D3(BJ)": -1.43, "rev-vdW-DF2": -0.93, "RPBE": -0.07, "ωB97M-V": -1.2}, {"member": "(110), at two bonded surface atoms (bare Ga and bare As)", "note": "Its reaction energy is for the product in which AsHC(CH₃)₃ goes to the As atom and H to the Ga atom, and its other values are for a path on which AsHC(CH₃)₃ goes to the Ga atom and H to the As atom.", "r²SCAN+rVV10": -1.02, "HSE06-D3(BJ)": -1.26, "rev-vdW-DF2": -0.81, "RPBE": -0.07, "ωB97M-V": -1.05}, {"member": "(111)A-2×2, at two bonded surface atoms (bare Ga and bare As)", "r²SCAN+rVV10": -0.76, "HSE06-D3(BJ)": -0.96, "rev-vdW-DF2": -0.6, "RPBE": 0.04, "ωB97M-V": -0.76}, {"member": "(111)B-2×2, at two atoms of one trimer (bare As and bare As)", "r²SCAN+rVV10": -0.41, "HSE06-D3(BJ)": -0.63, "rev-vdW-DF2": -0.38, "RPBE": 0.28}], "agreement": {"margin": 0.03, "all methods but RPBE": {"on_each_member's_sign": {"agree": 6, "disagree": 0}, "on_each_pair's_order": {"agree": 14, "disagree": 0, "too_close_to_tell": 1}}, "all methods": {"on_each_member's_sign": {"agree": 3, "disagree": 3}, "on_each_pair's_order": {"agree": 12, "disagree": 1, "too_close_to_tell": 2}}, "HSE06-D3(BJ) against r²SCAN+rVV10": {"on_each_member's_sign": {"agree": 6, "disagree": 0}, "on_each_pair's_order": {"agree": 14, "disagree": 0, "too_close_to_tell": 1}, "mean_difference": -0.233, "mean_absolute_difference_as_percent_of_the_mean_size": 28.2, "mean_absolute_difference_in_changes_between_members_as_percent_of_their_mean_size": 7.8}, "rev-vdW-DF2 against r²SCAN+rVV10": {"on_each_member's_sign": {"agree": 6, "disagree": 0}, "on_each_pair's_order": {"agree": 14, "disagree": 0, "too_close_to_tell": 1}, "mean_difference": 0.147, "mean_absolute_difference_as_percent_of_the_mean_size": 17.7, "mean_absolute_difference_in_changes_between_members_as_percent_of_their_mean_size": 27.4}, "ωB97M-V against r²SCAN+rVV10": {"on_each_member's_sign": {"agree": 3, "disagree": 0}, "on_each_pair's_order": {"agree": 3, "disagree": 0}, "mean_difference": -0.0267, "mean_absolute_difference_as_percent_of_the_mean_size": 2.7, "mean_absolute_difference_in_changes_between_members_as_percent_of_their_mean_size": 12.8}, "RPBE against r²SCAN+rVV10": {"on_each_member's_sign": {"agree": 3, "disagree": 3}, "on_each_pair's_order": {"agree": 12, "disagree": 0, "too_close_to_tell": 3}, "mean_difference": 0.873, "mean_absolute_difference_as_percent_of_the_mean_size": 105.4, "mean_absolute_difference_in_changes_between_members_as_percent_of_their_mean_size": 47.7}}}, {"quantity": "the reaction energy, in eV", "methods_and_checks": ["Plane-wave PAW DFT on slabs in the DFT code, with no zero-point terms. A learned potential proposed the structures, r²SCAN+rVV10 converged them, and any other method is a single point on those. This sort of step missed our check against measurements. Against 3 measured activation energies of hydrides' and HCl's sticking on Si(001) and Ge(001), with zero-point terms added and the lowest of our mechanisms for each, r²SCAN+rVV10 was off by 0.33 eV on average (98% of their mean size), and too low in each. On the same structures the error was 0.26 eV (77%) in HSE06-D3(BJ), 0.21 eV (62%) in rev-vdW-DF2, 0.19 eV (57%) in RPBE. An apparent activation energy of sticking is only a rough measure of the saddle's energy from the gas. RPBE has no dispersion term, so can put a state that dispersion binds, as it does a large adsorbed molecule, far too high. The methods' agreement is therefore also counted without it."], "members": [{"member": "(001)-c(4×4)α, at the two atoms of one dimer (bare Ga and bare As)", "r²SCAN+rVV10": -0.89, "HSE06-D3(BJ)": -1.11, "rev-vdW-DF2": -0.69, "RPBE": 0.09}, {"member": "(001)-c(4×4)β, at the two atoms of one dimer (bare As and bare As)", "note": "Its own record lists a doubt. ", "r²SCAN+rVV10": -0.7, "HSE06-D3(BJ)": -0.96, "rev-vdW-DF2": -0.54, "RPBE": 0.25}, {"member": "(001)-β2(2×4), at the two atoms of one dimer (bare As and bare As)", "note": "Its own record lists a doubt. ", "r²SCAN+rVV10": -0.8, "HSE06-D3(BJ)": -1.07, "rev-vdW-DF2": -0.63, "RPBE": 0.25, "ωB97M-V": -0.91}, {"member": "(110), at two bonded surface atoms (bare Ga and bare As)", "note": "Its reaction energy is for the product in which AsHC(CH₃)₃ goes to the As atom and H to the Ga atom, and its other values are for a path on which AsHC(CH₃)₃ goes to the Ga atom and H to the As atom.", "r²SCAN+rVV10": -1.0, "HSE06-D3(BJ)": -1.24, "rev-vdW-DF2": -0.84, "RPBE": 0.02, "ωB97M-V": -1.06}, {"member": "(111)A-2×2, at two bonded surface atoms (bare Ga and bare As)", "r²SCAN+rVV10": -0.62, "HSE06-D3(BJ)": -0.79, "rev-vdW-DF2": -0.39, "RPBE": 0.26, "ωB97M-V": -0.62}, {"member": "(111)B-2×2, at two atoms of one trimer (bare As and bare As)", "r²SCAN+rVV10": -0.44, "HSE06-D3(BJ)": -0.73, "rev-vdW-DF2": -0.37, "RPBE": 0.45}], "agreement": {"margin": 0.03, "all methods but RPBE": {"on_each_member's_sign": {"agree": 6, "disagree": 0}, "on_each_pair's_order": {"agree": 14, "disagree": 0, "too_close_to_tell": 1}}, "all methods": {"on_each_member's_sign": {"agree": 0, "disagree": 5, "too_close_to_tell": 1}, "on_each_pair's_order": {"agree": 11, "disagree": 0, "too_close_to_tell": 4}}, "HSE06-D3(BJ) against r²SCAN+rVV10": {"on_each_member's_sign": {"agree": 6, "disagree": 0}, "on_each_pair's_order": {"agree": 15, "disagree": 0}, "mean_difference": -0.242, "mean_absolute_difference_as_percent_of_the_mean_size": 32.6, "mean_absolute_difference_in_changes_between_members_as_percent_of_their_mean_size": 20.8}, "rev-vdW-DF2 against r²SCAN+rVV10": {"on_each_member's_sign": {"agree": 6, "disagree": 0}, "on_each_pair's_order": {"agree": 14, "disagree": 0, "too_close_to_tell": 1}, "mean_difference": 0.165, "mean_absolute_difference_as_percent_of_the_mean_size": 22.2, "mean_absolute_difference_in_changes_between_members_as_percent_of_their_mean_size": 25.1}, "ωB97M-V against r²SCAN+rVV10": {"on_each_member's_sign": {"agree": 3, "disagree": 0}, "on_each_pair's_order": {"agree": 3, "disagree": 0}, "mean_difference": -0.0567, "mean_absolute_difference_as_percent_of_the_mean_size": 7.0, "mean_absolute_difference_in_changes_between_members_as_percent_of_their_mean_size": 28.9}, "RPBE against r²SCAN+rVV10": {"on_each_member's_sign": {"agree": 0, "disagree": 5, "too_close_to_tell": 1}, "on_each_pair's_order": {"agree": 12, "disagree": 0, "too_close_to_tell": 3}, "mean_difference": 0.962, "mean_absolute_difference_as_percent_of_the_mean_size": 129.7, "mean_absolute_difference_in_changes_between_members_as_percent_of_their_mean_size": 34.2}}}]}